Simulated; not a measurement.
{"formula": "ZnS", "space_group": "P6_3mc", "property": "relaxed structure and ground state", "method": {"name": "LDA", "program": "dft", "in_general": "The crystal is relaxed with density functional theory in a plane-wave PAW code, using LDA, the local density approximation, with spin. DFT starts from a learned potential's guess (PET-MAD or PET-OMat) where that lies near the starting structure, and from the starting structure too where the guess goes far. A few collinear magnetic orders are tried wherever a moment survives, and the relaxation keeps the starting symmetry unless such an order lowers it. All this is at 0 K, for perfectly ordered crystals, without zero-point energy, spin–orbit coupling, a Hubbard U or long-range dispersion forces.", "caveats": ["Its PAW files were made for PBE, and in tests two programs' LDA formation energies typically differed by 0.01 eV per atom, and by 0.02 in oxides."]}, "structure": {"cell": {"a": 3.739, "c": 6.141}, "sites": [["Zn", "2b", "1/3", "2/3", 0], ["S", "2b", "1/3", "2/3", 0.3739]], "relaxed_in": "LDA", "starting_structure": "a measured one from the Crystallography Open Database", "before_relaxation": {"space_group": "P6_3mc", "cell": {"a": 3.823, "c": 6.261}, "sites": [["Zn", "2b", "1/3", "2/3", 0], ["S", "2b", "1/3", "2/3", 0.3748]]}}, "values": {"volume_Å3_per_atom": 18.58, "density_g_per_cm3": 4.35, "formation_energy_eV_per_atom": -0.842, "band_gap_eV": 2.19, "least_direct_gap_eV": 2.19, "magnetic_order": "none"}, "measured": ["Measured at an unlisted temperature: a = 3.823 Å and c = 6.261 Å (Kisi and Elcombe, Acta Crystallographica C, 1989; COD 1100044). The relaxed volume is 6.2% smaller. In the measured cell, the relaxed fractional coordinates put every atom within 0.01 Å of its measured place."], "notes_on_the_results": {"notes": ["Relaxed ZnS: space group P6_3mc, 4 atoms in the primitive cell, 18.58 Å³ per atom, 4.35 g/cm³", "Neighbours: Zn has 4 S (3 at 2.29 and 1 at 2.30 Å) [ZnS₄ tetrahedron]. S has 4 Zn (3 at 2.29 and 1 at 2.30 Å). The shortest Zn–Zn distance is 3.74 Å.", "Formation energy: −0.842 eV per atom, from hcp Zn (space group P6_3/mmc) and orthorhombic S₈ (space group Fddd).", "Magnetism: no moments survive from a start with parallel spins.", "Band gap (LDA): 2.19 eV, direct, at Γ."]}, "run_times": {"this_calculation": ["LDA single point, 2 runs (4 atoms): 6 s (600 k-points) and 7 s (144 k-points, spin-polarised) on 4 vCPUs (Intel Xeon).", "LDA relaxation (4 atoms, 144 k-points, 4 steps): 29 s on 4 vCPUs (Intel Xeon).", "LDA single point with band energies, 2 runs (4 atoms, 144 k-points): 3 s (bands at 3 k-points) and 8 s (bands at 88 k-points) on 4 vCPUs (Intel Xeon).", "Together these used 3.5 vCPU-minutes."]}}